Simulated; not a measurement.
{"formula": "AgGaS2", "space_group": "Pna2_1", "property": "electronic permittivity and Born charges", "method": {"name": "HSE06 perturbation theory, with the ions held, on the structure from r²SCAN", "program": "dft", "known_error": "In our tests of HSE06 on 19 crystals without moments, the electronic permittivity was typically 2% from the measured one, and at worst 35% too low."}, "notes": ["The indices and the reflectance, at normal incidence, hold well below the gap and above the vibrations, and the polarisability is by Clausius and Mossotti's relation. A single permittivity is a mean over directions, and the single index and the reflectance follow from the mean electronic permittivity. The principal indices are listed lowest first, and the birefringence is their spread.", "Tensors have x along a and y in the plane of a and b, and a Born tensor is that of the atom at its site's listed position, with a row for each direction of the field. An element's sites are numbered in the structure's order.", "The structure's stability wasn't tested in HSE06.", "The remaining notes are on the crystal's structure and ground state.", "r²SCAN puts Cu's and Ag's filled d levels too high, so such a compound's gap is typically 0.6 to 1.1 eV too narrow, and can close."], "caution": "Some of these results are doubtful; see the notes after them.", "values": {"electronic_permittivity": 5.67, "refractive_index": 2.38, "principal_refractive_indices": [2.359, 2.377, 2.407], "birefringence": 0.048, "reflectance_below_the_gap": 0.167, "electronic_polarisability_Å3_per_formula_unit": 12.6, "electronic_permittivity_tensor": [[5.56, 0, 0], [0, 5.65, 0], [0, 0, 5.8]], "born_charges_e": [{"site": "Ag", "mean": 1.04, "tensor": [[0.97, 0.05, 0.03], [0.07, 1.09, 0], [0.02, -0.03, 1.08]]}, {"site": "Ga", "mean": 2.76, "tensor": [[2.76, -0.22, 0.05], [0.12, 2.66, 0.19], [-0.07, -0.17, 2.86]]}, {"site": "S1", "mean": -1.91, "tensor": [[-1.37, -0.22, -0.17], [-0.33, -1.9, -0.52], [-0.17, -0.5, -2.47]]}, {"site": "S2", "mean": -1.89, "tensor": [[-2.36, 0.45, 0.12], [0.51, -1.85, 0.18], [0.09, 0.16, -1.47]]}]}, "measured": ["Measured on AgGaS2 (chalcopyrite, I-42d): electronic permittivity 5.7.", "Measured on AgGaS2 (I-42d): electronic permittivity 5.7 (optical reflectivity).", "Measured on AgGaS2 (chalcopyrite, I-42d): refractive index 2.4.", "Measured on AgGaS2 (chalcopyrite, I-42d): refractive index 2.4 (mid-infrared).", "Measured on AgGaS2 (chalcopyrite, I-42d): refractive index 2.32.", "Measured on AgGaS2 (I-42d): size of the birefringence 0.054 (at 10600 nm).", "Measured on AgGaS2 (I-42d): size of the birefringence 0.053 (single crystal, negative (ne < no)).", "Measured on AgGaS2 (I-42d): size of the birefringence 0.053 (single crystal, negative uniaxial)."], "structure": {"cell": {"a": 6.631, "b": 8.043, "c": 6.478}, "sites": [["Ag", "4a", 0.0856, 0.1263, 0], ["Ga", "4a", 0.0689, 0.6261, 0.008], ["S", "4a", 0.0589, 0.6083, 0.6545], ["S", "4a", 0.1001, 0.1404, 0.6097]], "relaxed_in": "r²SCAN", "starting_structure": "a guess, made by putting other elements into another crystal's structure, and relaxing or resizing it with learned potentials"}, "ground_state": {"method": "r²SCAN", "program": "dft", "energy_above_hull_meV_per_atom": 0, "magnetic_order": "none"}, "notes_on_the_results": {"notes": ["Those differ slightly, which adds to the error of any difference between the runs, and can by itself fail a check.", "The field's k-mesh was a little too coarse. So HSE06's response is corrected by two thirds of the change that r²SCAN shows from that mesh to a converged one, since HSE06's electronic permittivity changed by about that share in our tests. Uncorrected, the mean electronic permittivity is 5.60."]}, "run_times": {"this_property": ["HSE06 single point (16 atoms, 3×3×3 k-mesh): 34 s on 16 vCPUs (AMD EPYC).", "HSE06 DFPT permittivity and Born charges with their ground state (16 atoms, 3×3×3 k-mesh): 15 min on 32 vCPUs (AMD EPYC).", "r²SCAN DFPT permittivity and Born charges with their ground state (16 atoms, 3×3×3 k-mesh): 1.7 min on 16 vCPUs (AMD EPYC).", "r²SCAN DFPT permittivity and Born charges with their ground state (16 atoms, 48 k-points, further k-points of its own for the field's response): 54 s on 16 vCPUs (AMD EPYC).", "Together these used 8.8 vCPU-hours."]}}